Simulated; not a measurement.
{"series": "Ions by the loss of Me from MMeF2, in the gas", "what_changes": "the central atom, M", "about": "These values are gathered from the members' own records, and the series may have further members that aren't given here. A pair of members is compared in the methods that have both. The methods disagree on it if two put it in opposite orders, each by more than any stated margin, and it's otherwise too close to tell if one is within that margin. Signs are counted likewise. A percentage is null where the mean size is within the margin. Agreement between methods doesn't show that they're right.", "quantities": [{"quantity": "the threshold at 0 K of dissociative attachment, with the electron on what is lost, in eV", "methods_and_checks": ["A threshold is the least energy that an electron has to bring for the parts at rest, with no barrier or resonance calculated, and a negative one means that the step gives out energy. Single points in PySCF, in a triple-zeta basis with diffuse functions (quadruple zeta for CCSD(T)), on ωB97X-D3(BJ) structures, with a shared spin–orbit shift and, unless the value is vertical, zero-point energy. A member may never have been made. Each ion has the lowest form that any start reached. Other isomers weren't searched for, and may lie lower. Thresholds of attachment aren't checked against measurements."], "members": [{"member": "e⁻ + TiMeF2 → TiF2 + CH3⁻", "ωB97M-V": 2.72, "PBE0-D3(BJ)": 2.79, "r²SCAN-D4": 2.82, "B2GP-PLYP-D3(BJ)": 2.76, "CCSD(T)": 2.82}, {"member": "e⁻ + ZrMeF2 → ZrF2 + CH3⁻", "note": "The singlet of ZrF2 lies too close to its triplet to be sure of its spin.", "ωB97M-V": 3.2, "PBE0-D3(BJ)": 3.22, "r²SCAN-D4": 3.16, "B2GP-PLYP-D3(BJ)": 3.24, "CCSD(T)": 3.17}, {"member": "e⁻ + HfMeF2 → HfF2 + CH3⁻", "ωB97M-V": 2.89, "PBE0-D3(BJ)": 3.24, "r²SCAN-D4": 3.23, "B2GP-PLYP-D3(BJ)": 3.03, "CCSD(T)": 2.76}, {"member": "e⁻ + MoMeF2 → MoF2 + CH3⁻", "ωB97M-V": 2.59, "PBE0-D3(BJ)": 2.69, "r²SCAN-D4": 2.64, "B2GP-PLYP-D3(BJ)": 2.66, "CCSD(T)": 2.55}, {"member": "e⁻ + RuMeF2 → RuF2 + CH3⁻", "ωB97M-V": 1.92, "PBE0-D3(BJ)": 2.08, "r²SCAN-D4": 2.19, "B2GP-PLYP-D3(BJ)": 2.01, "CCSD(T)": 1.94}, {"member": "e⁻ + RhMeF2 → RhF2 + CH3⁻", "ωB97M-V": 1.67, "PBE0-D3(BJ)": 1.9, "r²SCAN-D4": 2.22, "B2GP-PLYP-D3(BJ)": 1.85, "CCSD(T)": 1.85}, {"member": "e⁻ + IrMeF2 → IrF2 + CH3⁻", "ωB97M-V": 2.3, "PBE0-D3(BJ)": 2.58, "r²SCAN-D4": 2.92, "B2GP-PLYP-D3(BJ)": 2.58, "CCSD(T)": 2.49}, {"member": "e⁻ + BMeF2 → BF2 + CH3⁻", "ωB97M-V": 4.71, "PBE0-D3(BJ)": 4.64, "r²SCAN-D4": 4.48, "B2GP-PLYP-D3(BJ)": 4.64, "CCSD(T)": 4.61}, {"member": "e⁻ + AlMeF2 → AlF2 + CH3⁻", "ωB97M-V": 3.68, "PBE0-D3(BJ)": 3.57, "r²SCAN-D4": 3.48, "B2GP-PLYP-D3(BJ)": 3.6, "CCSD(T)": 3.57}, {"member": "e⁻ + GaMeF2 → GaF2 + CH3⁻", "ωB97M-V": 3.26, "PBE0-D3(BJ)": 3.3, "r²SCAN-D4": 3.2, "B2GP-PLYP-D3(BJ)": 3.33, "CCSD(T)": 3.32}, {"member": "e⁻ + InMeF2 → InF2 + CH3⁻", "ωB97M-V": 2.7, "PBE0-D3(BJ)": 2.69, "r²SCAN-D4": 2.57, "B2GP-PLYP-D3(BJ)": 2.72, "CCSD(T)": 2.7}, {"member": "e⁻ + SiMeF2 → SiF2 + CH3⁻", "ωB97M-V": 1.58, "PBE0-D3(BJ)": 2.02, "r²SCAN-D4": 2.07, "B2GP-PLYP-D3(BJ)": 1.84, "CCSD(T)": 1.7}, {"member": "e⁻ + GeMeF2 → GeF2 + CH3⁻", "ωB97M-V": 0.89, "PBE0-D3(BJ)": 1.15, "r²SCAN-D4": 1.15, "B2GP-PLYP-D3(BJ)": 1.03, "CCSD(T)": 0.93}, {"member": "e⁻ + SnMeF2 → SnF2 + CH3⁻", "ωB97M-V": 0.71, "PBE0-D3(BJ)": 0.88, "r²SCAN-D4": 0.88, "B2GP-PLYP-D3(BJ)": 0.72, "CCSD(T)": 0.66}], "agreement": {"margin": 0.05, "all methods": {"on_each_member's_sign": {"agree": 14, "disagree": 0}, "on_each_pair's_order": {"agree": 80, "disagree": 7, "too_close_to_tell": 4}}, "PBE0-D3(BJ) against ωB97M-V": {"on_each_member's_sign": {"agree": 14, "disagree": 0}, "on_each_pair's_order": {"agree": 87, "disagree": 1, "too_close_to_tell": 3}, "mean_difference": 0.138, "mean_absolute_difference_as_percent_of_the_mean_size": 6.6, "mean_absolute_difference_in_changes_between_members_as_percent_of_their_mean_size": 15.1}, "r²SCAN-D4 against ωB97M-V": {"on_each_member's_sign": {"agree": 14, "disagree": 0}, "on_each_pair's_order": {"agree": 82, "disagree": 5, "too_close_to_tell": 4}, "mean_difference": 0.156, "mean_absolute_difference_as_percent_of_the_mean_size": 10.1, "mean_absolute_difference_in_changes_between_members_as_percent_of_their_mean_size": 26.1}, "B2GP-PLYP-D3(BJ) against ωB97M-V": {"on_each_member's_sign": {"agree": 14, "disagree": 0}, "on_each_pair's_order": {"agree": 89, "disagree": 0, "too_close_to_tell": 2}, "mean_difference": 0.085, "mean_absolute_difference_as_percent_of_the_mean_size": 4.3, "mean_absolute_difference_in_changes_between_members_as_percent_of_their_mean_size": 9.9}, "CCSD(T) against ωB97M-V": {"on_each_member's_sign": {"agree": 14, "disagree": 0}, "on_each_pair's_order": {"agree": 89, "disagree": 1, "too_close_to_tell": 1}, "mean_difference": 0.0179, "mean_absolute_difference_as_percent_of_the_mean_size": 3.4, "mean_absolute_difference_in_changes_between_members_as_percent_of_their_mean_size": 9.7}}}, {"quantity": "the threshold at 0 K of dissociative ionisation, in eV", "methods_and_checks": ["A threshold is the least energy that an electron has to bring for the parts at rest, with no barrier or resonance calculated, and a negative one means that the step gives out energy. Single points in PySCF, in a triple-zeta basis with diffuse functions (quadruple zeta for CCSD(T)), on ωB97X-D3(BJ) structures, with a shared spin–orbit shift and, unless the value is vertical, zero-point energy. A member may never have been made. Each ion has the lowest form that any start reached. Other isomers weren't searched for, and may lie lower. The check that follows covers only the members that are marked as within it. On 16 measured thresholds of dissociative ionisation (of halomethanes, three hydrides and three carbonyls), ωB97M-V is off by a mean of 0.25 eV (2.1%), which passes the limit of 3% that was set beforehand, as do its trends."], "members": [{"member": "e⁻ + TiMeF2 → TiF2⁺ + CH3 + 2 e⁻", "ωB97M-V": 10.62, "PBE0-D3(BJ)": 10.61, "r²SCAN-D4": 10.56, "B2GP-PLYP-D3(BJ)": 10.6, "CCSD(T)": 10.75}, {"member": "e⁻ + HfMeF2 → HfF2⁺ + CH3 + 2 e⁻", "ωB97M-V": 10.73, "PBE0-D3(BJ)": 10.68, "r²SCAN-D4": 10.59, "B2GP-PLYP-D3(BJ)": 10.66, "CCSD(T)": 10.67}, {"member": "e⁻ + MoMeF2 → MoF2⁺ + CH3 + 2 e⁻", "ωB97M-V": 11.31, "PBE0-D3(BJ)": 11.39, "r²SCAN-D4": 11.4, "B2GP-PLYP-D3(BJ)": 11.36, "CCSD(T)": 11.45}, {"member": "e⁻ + RuMeF2 → RuF2⁺ + CH3 + 2 e⁻", "ωB97M-V": 12.27, "PBE0-D3(BJ)": 12.32, "r²SCAN-D4": 12.27, "B2GP-PLYP-D3(BJ)": 12.36, "CCSD(T)": 12.48}, {"member": "e⁻ + RhMeF2 → RhF2⁺ + CH3 + 2 e⁻", "ωB97M-V": 12.51, "PBE0-D3(BJ)": 12.51, "r²SCAN-D4": 12.58, "B2GP-PLYP-D3(BJ)": 12.57, "CCSD(T)": 12.72}, {"member": "e⁻ + IrMeF2 → IrF2⁺ + CH3 + 2 e⁻", "ωB97M-V": 13.05, "PBE0-D3(BJ)": 12.96, "r²SCAN-D4": 12.9, "B2GP-PLYP-D3(BJ)": 13.09, "CCSD(T)": 13.07}, {"member": "e⁻ + AlMeF2 → AlF2⁺ + CH3 + 2 e⁻", "ωB97M-V": 12.3, "PBE0-D3(BJ)": 12.29, "r²SCAN-D4": 12.15, "B2GP-PLYP-D3(BJ)": 12.22, "CCSD(T)": 12.26}, {"member": "e⁻ + GaMeF2 → GaF2⁺ + CH3 + 2 e⁻", "ωB97M-V": 12.58, "PBE0-D3(BJ)": 12.53, "r²SCAN-D4": 12.45, "B2GP-PLYP-D3(BJ)": 12.51, "CCSD(T)": 12.6}, {"member": "e⁻ + InMeF2 → InF2⁺ + CH3 + 2 e⁻", "ωB97M-V": 11.74, "PBE0-D3(BJ)": 11.66, "r²SCAN-D4": 11.53, "B2GP-PLYP-D3(BJ)": 11.72, "CCSD(T)": 11.76}, {"member": "e⁻ + SiMeF2 → SiF2⁺ + CH3 + 2 e⁻", "ωB97M-V": 12.43, "PBE0-D3(BJ)": 12.56, "r²SCAN-D4": 12.38, "B2GP-PLYP-D3(BJ)": 12.43, "CCSD(T)": 12.52}, {"member": "e⁻ + GeMeF2 → GeF2⁺ + CH3 + 2 e⁻", "ωB97M-V": 12.48, "PBE0-D3(BJ)": 12.5, "r²SCAN-D4": 12.39, "B2GP-PLYP-D3(BJ)": 12.49, "CCSD(T)": 12.57}, {"member": "e⁻ + SnMeF2 → SnF2⁺ + CH3 + 2 e⁻", "ωB97M-V": 11.81, "PBE0-D3(BJ)": 11.76, "r²SCAN-D4": 11.63, "B2GP-PLYP-D3(BJ)": 11.8, "CCSD(T)": 11.87}], "agreement": {"margin": 0.05, "all methods": {"on_each_member's_sign": {"agree": 12, "disagree": 0}, "on_each_pair's_order": {"agree": 57, "disagree": 3, "too_close_to_tell": 6}}, "PBE0-D3(BJ) against ωB97M-V": {"on_each_member's_sign": {"agree": 12, "disagree": 0}, "on_each_pair's_order": {"agree": 59, "disagree": 0, "too_close_to_tell": 7}, "mean_difference": -0.005, "mean_absolute_difference_as_percent_of_the_mean_size": 0.4, "mean_absolute_difference_in_changes_between_members_as_percent_of_their_mean_size": 8.8}, "r²SCAN-D4 against ωB97M-V": {"on_each_member's_sign": {"agree": 12, "disagree": 0}, "on_each_pair's_order": {"agree": 61, "disagree": 1, "too_close_to_tell": 4}, "mean_difference": -0.0833, "mean_absolute_difference_as_percent_of_the_mean_size": 0.9, "mean_absolute_difference_in_changes_between_members_as_percent_of_their_mean_size": 12.9}, "B2GP-PLYP-D3(BJ) against ωB97M-V": {"on_each_member's_sign": {"agree": 12, "disagree": 0}, "on_each_pair's_order": {"agree": 61, "disagree": 1, "too_close_to_tell": 4}, "mean_difference": -0.00167, "mean_absolute_difference_as_percent_of_the_mean_size": 0.4, "mean_absolute_difference_in_changes_between_members_as_percent_of_their_mean_size": 7.5}, "CCSD(T) against ωB97M-V": {"on_each_member's_sign": {"agree": 12, "disagree": 0}, "on_each_pair's_order": {"agree": 59, "disagree": 2, "too_close_to_tell": 5}, "mean_difference": 0.0742, "mean_absolute_difference_as_percent_of_the_mean_size": 0.8, "mean_absolute_difference_in_changes_between_members_as_percent_of_their_mean_size": 11.9}}}, {"quantity": "the threshold at 0 K of dissociative attachment, with the electron on what remains, in eV", "methods_and_checks": ["A threshold is the least energy that an electron has to bring for the parts at rest, with no barrier or resonance calculated, and a negative one means that the step gives out energy. Single points in PySCF, in a triple-zeta basis with diffuse functions (quadruple zeta for CCSD(T)), on ωB97X-D3(BJ) structures, with a shared spin–orbit shift and, unless the value is vertical, zero-point energy. A member may never have been made. Each ion has the lowest form that any start reached. Other isomers weren't searched for, and may lie lower. Thresholds of attachment aren't checked against measurements."], "members": [{"member": "e⁻ + TiMeF2 → TiF2⁻ + CH3", "ωB97M-V": 1.7, "PBE0-D3(BJ)": 1.87, "r²SCAN-D4": 1.86, "B2GP-PLYP-D3(BJ)": 1.72, "CCSD(T)": 1.78}, {"member": "e⁻ + HfMeF2 → HfF2⁻ + CH3", "ωB97M-V": 2.15, "PBE0-D3(BJ)": 2.25, "r²SCAN-D4": 2.25, "B2GP-PLYP-D3(BJ)": 2.15, "CCSD(T)": 2.04}, {"member": "e⁻ + MoMeF2 → MoF2⁻ + CH3", "note": "The quartet of MoF2⁻ lies too close to its sextet to be sure of its spin.", "ωB97M-V": 1.36, "PBE0-D3(BJ)": 1.23, "r²SCAN-D4": 1.18, "B2GP-PLYP-D3(BJ)": 1.25, "CCSD(T)": 1.18}, {"member": "e⁻ + RuMeF2 → RuF2⁻ + CH3", "ωB97M-V": -0.04, "PBE0-D3(BJ)": 0.19, "r²SCAN-D4": 0.18, "B2GP-PLYP-D3(BJ)": -0.03, "CCSD(T)": -0.02}, {"member": "e⁻ + RhMeF2 → RhF2⁻ + CH3", "ωB97M-V": -0.78, "PBE0-D3(BJ)": -0.6, "r²SCAN-D4": -0.47, "B2GP-PLYP-D3(BJ)": -0.84, "CCSD(T)": -0.76}, {"member": "e⁻ + IrMeF2 → IrF2⁻ + CH3", "ωB97M-V": -0.15, "PBE0-D3(BJ)": -0.04, "r²SCAN-D4": -0.01, "B2GP-PLYP-D3(BJ)": -0.19, "CCSD(T)": -0.24}, {"member": "e⁻ + AlMeF2 → AlF2⁻ + CH3", "ωB97M-V": 1.65, "PBE0-D3(BJ)": 1.6, "r²SCAN-D4": 1.57, "B2GP-PLYP-D3(BJ)": 1.67, "CCSD(T)": 1.63}, {"member": "e⁻ + GaMeF2 → GaF2⁻ + CH3", "ωB97M-V": 0.39, "PBE0-D3(BJ)": 0.44, "r²SCAN-D4": 0.3, "B2GP-PLYP-D3(BJ)": 0.44, "CCSD(T)": 0.47}, {"member": "e⁻ + InMeF2 → InF2⁻ + CH3", "ωB97M-V": -0.42, "PBE0-D3(BJ)": -0.44, "r²SCAN-D4": -0.59, "B2GP-PLYP-D3(BJ)": -0.54, "CCSD(T)": -0.47}, {"member": "e⁻ + SiMeF2 → SiF2⁻ + CH3", "ωB97M-V": 1.44, "PBE0-D3(BJ)": 1.49, "r²SCAN-D4": 1.44, "B2GP-PLYP-D3(BJ)": 1.52, "CCSD(T)": 1.5}, {"member": "e⁻ + GeMeF2 → GeF2⁻ + CH3", "ωB97M-V": 0.24, "PBE0-D3(BJ)": 0.26, "r²SCAN-D4": 0.16, "B2GP-PLYP-D3(BJ)": 0.26, "CCSD(T)": 0.27}, {"member": "e⁻ + SnMeF2 → SnF2⁻ + CH3", "ωB97M-V": -0.31, "PBE0-D3(BJ)": -0.32, "r²SCAN-D4": -0.41, "B2GP-PLYP-D3(BJ)": -0.37, "CCSD(T)": -0.34}], "agreement": {"margin": 0.05, "all methods": {"on_each_member's_sign": {"agree": 10, "disagree": 0, "too_close_to_tell": 2}, "on_each_pair's_order": {"agree": 63, "disagree": 1, "too_close_to_tell": 2}}, "PBE0-D3(BJ) against ωB97M-V": {"on_each_member's_sign": {"agree": 10, "disagree": 0, "too_close_to_tell": 2}, "on_each_pair's_order": {"agree": 65, "disagree": 0, "too_close_to_tell": 1}, "mean_difference": 0.0583, "mean_absolute_difference_as_percent_of_the_mean_size": 10.5, "mean_absolute_difference_in_changes_between_members_as_percent_of_their_mean_size": 10.6}, "r²SCAN-D4 against ωB97M-V": {"on_each_member's_sign": {"agree": 10, "disagree": 0, "too_close_to_tell": 2}, "on_each_pair's_order": {"agree": 63, "disagree": 1, "too_close_to_tell": 2}, "mean_difference": 0.0192, "mean_absolute_difference_as_percent_of_the_mean_size": 15.3, "mean_absolute_difference_in_changes_between_members_as_percent_of_their_mean_size": 16.2}, "B2GP-PLYP-D3(BJ) against ωB97M-V": {"on_each_member's_sign": {"agree": 11, "disagree": 0, "too_close_to_tell": 1}, "on_each_pair's_order": {"agree": 65, "disagree": 0, "too_close_to_tell": 1}, "mean_difference": -0.0158, "mean_absolute_difference_as_percent_of_the_mean_size": 5.6, "mean_absolute_difference_in_changes_between_members_as_percent_of_their_mean_size": 6.2}, "CCSD(T) against ωB97M-V": {"on_each_member's_sign": {"agree": 11, "disagree": 0, "too_close_to_tell": 1}, "on_each_pair's_order": {"agree": 65, "disagree": 0, "too_close_to_tell": 1}, "mean_difference": -0.0158, "mean_absolute_difference_as_percent_of_the_mean_size": 7.2, "mean_absolute_difference_in_changes_between_members_as_percent_of_their_mean_size": 8.0}}}]}